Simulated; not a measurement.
{"formula": "ZrTiO4", "space_group": "P2/c", "property": "point defect", "of": {"defect": "O vacancy", "site": ["O", "4g", 0.239, 0.0776, 0.5915]}, "method": {"name": "r²SCAN supercell at one k-point, searched from several starting structures in PBEsol, corrected for its size, and set against HSE06's band edges", "program": "VASP 6.6.1, with our DFT code for the band edges and the permittivity, and pydefect 0.10.1 for the correction", "known_error": "Seven anion vacancies' levels were 0.6 eV from measured ones on average; formation energies were 0.5 eV off for Schottky and Frenkel pairs, nearly all in halides, and a like calculation of neutral oxygen vacancies was 0.8 eV off."}, "notes": ["In such a compound of Ti, HSE06's gap may be too wide as well as too narrow, and the levels' depths err with it. The edges' error also passes into the formation energies of charged states, and of those with a shallow or localised carrier.", "The remaining notes are on the crystal's structure and ground state.", "In a wide-gap oxide of Ti, V, Nb, Ta, Mo or W, the gap in r²SCAN is typically 0 to 15% below the measured edge of absorption, by our tests."], "caution": "Some of these results are doubtful; see the notes after them.", "values": {"host_band_gap_eV": 4.74, "stable_charges": [2, 1, 0], "further_charges_may_be_stable": true, "transition_levels": [{"charges": "+2/+1", "above_valence_band_eV": 3.68, "below_conduction_band_eV": 1.07}, {"charges": "+1/0", "above_valence_band_eV": 4.0, "below_conduction_band_eV": 0.74}], "formation_energy_with_fermi_level_at_valence_band_top_eV": {"+2": -5.65, "+1": -1.97, "0": 2.03}, "formation_energy_with_fermi_level_in_mid_gap_eV": -0.9, "growth_for_these_energies": {"favours_the_defect": "most", "chemical_potentials_from_elements_at_0_K_eV": {"O": -4.0}, "in_equilibrium_with": ["solid TiO₂ from the Materials Project", "solid Ti₅O₉"]}, "opposite_growth": {"chemical_potentials_from_elements_at_0_K_eV": {"O": -1.1}, "in_equilibrium_with": ["O₂ gas at 1000 K and 1 bar"], "adds_to_formation_energy_eV": 2.9}, "unpaired_electrons": {"+2": 0, "+1": 1, "0": 0}, "capture_of_a_carrier": {"charge_before": 1, "captures": "hole", "zero_phonon_line_eV": 3.68, "relaxation_energy_eV": 0.83, "mean_phonon_energy_meV": 61, "huang_rhys_factor": 13.5, "classical_barrier_to_nonradiative_capture_eV": 2.46, "emission_peak_if_radiative_eV": 2.85, "emission_width_at_300_K_eV": 0.58}}, "structure": {"cell": {"a": 4.901, "b": 5.186, "c": 5.047, "beta": 97.34}, "sites": [["Zr", "2e", 0, 0.237, 0.25], ["Ti", "2f", 0.5, 0.6948, 0.25], ["O", "4g", 0.239, 0.0776, 0.5915], ["O", "4g", 0.2558, 0.4355, 0.9941]], "relaxed_in": "r²SCAN", "starting_structure": "a calculated one from the Alexandria database"}, "ground_state": {"method": "r²SCAN", "program": "our DFT code", "energy_above_hull_meV_per_atom": 5, "magnetic_order": "none"}, "notes_on_the_results": {"notes": ["Charges from +2 to 0 were calculated, in a supercell of 96 atoms whose images lie 10.4 Å apart. There, at one mean-value k-point, away from Γ, VASP relaxed seven defect structures with PBEsol, and then, with r²SCAN, the best at each charge that the defect held. A relaxation stops, often at its first step in the second functional, once it is predicted to gain under 4 meV more in the first or 8 meV in the second, and that gain is counted. One that runs out of steps may have up to 50 meV left. The size correction (after Kumagai and Oba) uses a static permittivity of 20 to 43 by axis. Of two sites it is on the one that is lowest at a charge of +2, by 0.01 eV in PBEsol. Its other charges were started only there, and on another site its levels may differ.", "Aligned by the mean electrostatic potential, HSE06's valence-band top lies 0.70 eV below r²SCAN's, and its conduction-band bottom 0.58 eV above r²SCAN's, whose gap is 3.46 eV with the supercell's settings. Unless it is said below, a deep level stays put while those edges move, so its depth changes by that edge's shift.", "At a charge of +2, its nearest Ti (at first 1.85 Å away) moves about 0.35 Å outwards, and its 2 nearest Zr (at first 2.12 to 2.22 Å away) move about 0.2 Å outwards. At a charge of +1, with one unpaired electron and 60% of the atoms' spin on one Ti, its nearest Ti (at first 1.85 Å away) moves about 0.15 Å outwards, and its 2 nearest Zr (at first 2.12 to 2.22 Å away) move about 0.15 Å outwards. At a charge of 0, its nearest Ti (at first 1.85 Å away) moves about 0.15 Å inwards, and its 2 nearest Zr (at first 2.12 to 2.22 Å away) move about 0.05 Å outwards.", "These energies put the crystal 5 meV per atom above its competing phases of other formulas, which is within the functional's error, so it is taken as level with them, which narrows the chemical potentials' range or fixes them.", "At a charge of +1 the defect can capture a hole from the valence-band top, which frees 3.68 eV. The atoms then move, by 2.2 amu^½ Å in mass-weighted distance, and give 0.83 eV to phonons, so the emission peaks at 2.85 eV. Of that relaxation, 0.25 eV is the correction for the cell's size, mostly for the ions' polarisation beyond it. The motion and its forces are only those within the cell. By the forces that set off that motion, the phonons' mean energy is 61 meV, and so the Huang–Rhys factor is 13. That makes the band 0.53 eV wide at half its height in the cold, and 0.58 eV at 300 K. The two states' parabolas cross 2.5 eV up, which is the classical barrier to capture without light. Any error in HSE06's gap passes into these energies. Stiff modes rule the phonons' mean energy, so the Huang–Rhys factor is a lower bound. The hole is taken from its band's edge, though by this method it first traps itself in this crystal, by 0.42 eV, which would lower the zero-phonon line by as much. In our tests in GaN, this method's emission peaks were 0.15 to 0.9 eV too low.", "No run was made at a negative charge, since the search stops where PBEsol shows no level of the defect's own for more electrons, so such a state isn't ruled out.", "O₂ is taken as no richer than at 1000 K and 1 bar, and all else is at 0 K. With the Fermi level less than 2.82 eV above the valence-band top its energy is below zero, so it would form until it had pushed the Fermi level back."]}, "run_times": {"this_property": ["Our DFT code, r²SCAN single point (12 atoms, 90 k-points): 8 s on 4 vCPUs (AMD EPYC).", "Our DFT code, HSE06 single point with band energies (12 atoms, 40 k-points, bands at 6 k-points): 50 s on 16 vCPUs (AMD EPYC).", "Our DFT code, r²SCAN single point with band energies (12 atoms, 160 k-points, bands at 4 k-points): 12 s on 4 vCPUs (AMD EPYC).", "Our DFT code, r²SCAN DFPT Γ-point phonons, permittivity and Born charges with their ground state (12 atoms, 90 k-points, further k-points of its own for the field's response): 20 s on 16 vCPUs (AMD EPYC).", "pydefect, finite-size charge corrections, 9 runs: 3 to 4 s each on 4 vCPUs (AMD EPYC), summing to 28 s.", "Its runs, timed or not, include those on the perfect crystal, and any on an element, but not those behind its hull of competing phases."]}}